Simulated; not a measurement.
{"formula": "Ca2Nb2O7", "space_group": "C2/m", "property": "lattice thermal conductivity", "of": {"temperature_K": 600}, "method": {"name": "the phonons' Boltzmann equation with three-phonon, four-phonon and isotope scattering, and wave-like tunnelling between branches, on forces from r²SCAN", "program": "The DFT code, phono3py 4.13 and FourPhonon 1.3, with our own scripts for the force constants", "known_error": "In our test of r²SCAN near 300 K on 7 crystals with such strongly damped phonons, it was typically a factor of 1.4 from the measured value, and mostly too low."}, "notes": ["The crystal is taken as perfectly ordered, and any mixing of its elements on one kind of site, as in a solid solution, would usually lower the conductivity, and greatly if their masses differ widely.", "The conductivity is a mean over directions, for the perfect lattice as it is at 0 K, whether or not that survives to this temperature.", "The force constants were fitted to the forces in 128 randomly displaced supercells, with Born charges found by perturbation theory with r²SCAN.", "The strongest bonds set the cubic forces' share, which says little of a loosely held atom.", "The carriers' medians are weighted by the heat that each mode carries, and that of the free path needn't be the product of the other two. These medians follow whichever modes still carry the heat, so more scattering can raise them.", "Branches are counted from the lowest at each wavevector.", "The phonons' mesh has 990 wavevectors, and a listed mode's share of the heat is that of all its equivalent wavevectors together. The modes nearest Γ also stand for the longer waves that the mesh misses, so their shares, and those of the lowest frequencies, depend on the mesh. The four-phonon rates are sampled at random, so the lifetime and share of a mode that is scattered mostly that way can be far off.", "Tunnelling between branches is in the conductivity, and is left out of the shares of the heat and of the medians.", "An element's sites are numbered in the order in which the structure lists them.", "Wavevectors q are in the reciprocal axes of the conventional cell.", "The remaining notes are on the crystal's structure and ground state.", "In a wide-gap oxide of Ti, V, Nb, Ta, Mo or W, the gap in r²SCAN is typically 0 to 15% below the measured edge of absorption, by our tests."], "caution": "Some of these results are doubtful; see the notes after them.", "values": {"conductivity_W_per_m_K": 2.6, "conductivity_by_axis_W_per_m_K": {"a": 3.1, "b": 2.2, "c": 2.5}, "isotopically_pure_conductivity_W_per_m_K": 2.6, "conductivity_in_100_nm_grains_W_per_m_K": 2.2, "conductivity_by_axis_within_one_100_nm_grain_W_per_m_K": {"a": 2.8, "b": 1.9, "c": 2.1}, "frequency_below_which_heat_is_carried_in_100_nm_grains_cm-1": {"50%": 68, "90%": 337}, "percent_of_heat_by_the_lowest_three_branches_in_100_nm_grains": 61, "lattice_thermal_diffusivity_mm2_per_s": 1.1, "isochoric_heat_capacity_MJ_per_m3_K": 2.39, "heat_carriers": {"median_free_path_nm": 12, "median_speed_km_per_s": 3.1, "median_lifetime_ps": 3.6, "percent_of_heat_capacity_that_carries_half_the_heat": 0.95}, "frequency_below_which_heat_is_carried_cm-1": {"50%": 55, "90%": 295}, "percent_of_heat_by_frequency_cm-1": {"0 to 100": 70, "100 to 200": 13, "200 to 300": 8, "300 to 400": 3, "400 to 500": 1, "500 to 600": 0, "600 to 700": 2, "over 700": 4}, "percent_of_heat_by_branch": {"1": 33, "2": 22, "3": 13, "4": 4, "5": 2, "6": 2, "7 to 33": 24}, "modes_that_carry_the_most_heat": [{"branch": 2, "at": "q = (0, 1/5, 1/11)", "equivalent_wavevectors": 4, "frequency_cm-1": 28, "speed_km_per_s": 3.8, "lifetime_ps": 22, "percent_of_heat": 2.5}, {"branch": 3, "at": "q = (0, 0, 1/11)", "equivalent_wavevectors": 2, "frequency_cm-1": 34, "speed_km_per_s": 5.9, "lifetime_ps": 18, "percent_of_heat": 2.4}, {"branch": 1, "at": "q = (0, 1/5, 1/11)", "equivalent_wavevectors": 4, "frequency_cm-1": 19, "speed_km_per_s": 3.0, "lifetime_ps": 29, "percent_of_heat": 2.0}, {"branch": 1, "at": "q = (1/9, 0, 0)", "equivalent_wavevectors": 2, "frequency_cm-1": 18, "speed_km_per_s": 3.5, "lifetime_ps": 41, "percent_of_heat": 1.9}, {"branch": 1, "at": "q = (0, 1/5, 0)", "equivalent_wavevectors": 2, "frequency_cm-1": 17, "speed_km_per_s": 2.6, "lifetime_ps": 51, "percent_of_heat": 1.8}, {"branch": 2, "at": "q = (0, 0, 1/11)", "equivalent_wavevectors": 2, "frequency_cm-1": 18, "speed_km_per_s": 3.5, "lifetime_ps": 35, "percent_of_heat": 1.7}, {"branch": 1, "at": "q = (0, 0, 1/11)", "equivalent_wavevectors": 2, "frequency_cm-1": 17, "speed_km_per_s": 3.3, "lifetime_ps": 35, "percent_of_heat": 1.5}, {"branch": 2, "at": "q = (0, 1/5, 0)", "equivalent_wavevectors": 2, "frequency_cm-1": 25, "speed_km_per_s": 3.7, "lifetime_ps": 21, "percent_of_heat": 1.5}], "heat_capacity_weighted_anharmonic_linewidth_percent_of_frequency": 6.6, "cubic_forces_at_classical_thermal_displacements_percent_of_harmonic": 21, "four_phonon_percent_of_heat_carrying_phonons_scattering": 21, "tunnelling_percent_of_conductivity": 24}, "structure": {"cell": {"a": 6.793, "b": 9.64, "c": 5.471, "beta": 101.02}, "sites": [["Ca", "4g", 0, 0.312, 0], ["Nb", "4i", 0.2532, 0, 0.3938], ["O", "2c", 0, 0, 0.5], ["O", "4i", 0.4321, 0, 0.7093], ["O", "8j", 0.2298, 0.1592, 0.2078]], "relaxed_in": "r²SCAN", "starting_structure": "a calculated one from the Alexandria database"}, "ground_state": {"method": "r²SCAN", "program": "dft", "energy_above_hull_meV_per_atom": 30, "magnetic_order": "none"}, "notes_on_the_results": {"notes": ["The conductivity would be 23% higher without four-phonon scattering, and unchanged in the relaxation-time approximation.", "Our own correction for the longest sound waves, which phono3py's mesh samples poorly, gives 9% of the conductivity.", "The grains' walls are taken to scatter every phonon. The conductivity in grains includes 0.62 W/(m K) of tunnelling, which was calculated again with the walls' scattering added to the modes' widths. The values by axis within one grain include tunnelling.", "Tunnelling isn't calculated again for the mean values without four-phonon scattering and with one isotope of each element, but is held at 0.62 W/(m K).", "By the fitted force constants, the lowest optical mode at Γ is 81 cm⁻¹, with 64% of its kinetic energy on O (64% on O3) and 35% on Nb; and the lowest mode of the waves that double the cell, at q = (1/2, 1/2, 0), is 49 cm⁻¹, with 49% of its kinetic energy on Nb, 26% on Ca and 25% on O (16% on O3). A mode can be low because its atoms are heavy, so these shares needn't show which atom is held most loosely.", "At 600 K its phonons are strongly damped. Heat then also shifts their frequencies, which is left out, and can change the value by a third or more.", "A separate calculation of its harmonic spectrum, by frozen waves, found no imaginary mode at its own wavevectors.", "The remaining notes are on the crystal's structure and ground state.", "The crystal lies 30 meV per atom above another structure of this formula, in space group Pna2_1."]}, "run_times": {"this_property": ["Drawing of randomly displaced supercells: 2 s on 4 vCPUs (AMD EPYC).", "r²SCAN single point, 78 runs: from 10 s (33 atoms, 6 k-points) to 35 s (44 atoms, 2×2×2 k-mesh) on 4 vCPUs (AMD EPYC), summing to 26 min.", "r²SCAN single point, 54 runs: from 8 s (55 atoms, 6 k-points) to 16 s (55 atoms, 12 k-points) on 16 vCPUs (AMD EPYC), summing to 10 min.", "r²SCAN DFPT permittivity and Born charges with their ground state (11 atoms, 60 k-points, further k-points of its own for the field's response): 9 s on 16 vCPUs (AMD EPYC).", "phono3py and FourPhonon, phonon Boltzmann transport with three-phonon scattering and randomly sampled four-phonon processes, after a fit of force constants to given forces (11 atoms, 990 three-phonon q-points): 6.3 min on 16 vCPUs (Intel Xeon).", "Together these used 6.2 vCPU-hours."]}}